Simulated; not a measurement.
{"material": "amorphous SiO₂/largely crystalline HfO₂ with an oxide layer of 75% Nb and 25% Ca", "family": "dipole layers between amorphous silica and largely crystalline hafnia", "design": {"dopant": "Ca", "codopant": "Nb", "share": 75}, "added_cations_1e14_per_cm2": {"Ca": 1.81, "Nb": 5.44}, "method": "Learned potentials made this structure. NEP89 quenched the two films, and PET-MAD relaxed them, and then, with every mass set to 25 u, melted the middle of the stack at 5000 K, held it at 3200 K for 4.5 ps, cooled it to 1400 K in 9 ps and then to 100 K, and relaxed it. r²SCAN at 500 eV (PAW, Γ point, dipole correction) then relaxed it for up to 12 steps, towards 0.12 eV/Å. Atoms tagged 0 stayed where the potentials put them, and those tagged 2 moved as one body. The undoped stacks' and crystalline oxides' values were calculated beforehand in the DFT code, with the same PAW files. A threshold shift is the vacuum step of a blank, which is the same stack with a layer of HfO₂, less this stack's.", "check_against_measurements": "This method missed its check: for six elements, differences between mean shifts were 0.32 V off, where 0.25 was allowed and predicting no change gives 0.44. That supports a large change's direction, and not its size. The other quantities are unchecked. No measured shift was compared for Ca. No measured shift was compared for Nb.", "limits": "There is no silicon channel, gate metal or fixed charge, and the layer was put at the interface by hand. The potentials have no explicit long-range electrostatics. PET-MAD's energies favour large dipoles more than r²SCAN's do, so it probably exaggerates differences between layers. The slab's free faces can set its gap. The melt's height is fixed by an assumed volume for each oxide, which the added thickness mostly repeats.", "note": "This is one small glass. Its step scatters from glass to glass by 0.6 to 1.2 V, depending on the layer, so only the mean of many is a prediction. A state's shares are as the DFT code divides it among the atoms, and another division would give other shares.", "zero_of_the_shifts": "The blank only adds HfO₂ to HfO₂, which should shift nothing, yet its vacuum step lies 0.26 ± 0.05 V from that of the stack with no layer, for an unknown cause. So the zero of these shifts is unsure by about that much, and those from the blank were mostly more negative than the measured ones.", "threshold_shift_of_all_cells_V": {"mean": -0.289, "standard_error": 0.073, "cells": 126, "mean_from_the_stack_with_no_layer": -0.029}, "r2SCAN": {"vacuum_step_hafnia_less_silica_eV": -1.455, "slab_gap_eV": 2.926, "highest_filled_state_shares": {"O": 0.95, "Si": 0.04, "Hf": 0.0, "Ca": 0.02, "Nb": 0.0}, "lowest_empty_state_shares": {"O": 0.3, "Si": 0.01, "Hf": 0.01, "Ca": 0.0, "Nb": 0.68}, "threshold_shift_V": -0.451, "largest_force_left_eV_per_angstrom": 0.11, "dopants": {"Ca": {"effective_coordination_number": 4.72, "oxygen_bond_angstrom": 2.324, "share_of_its_oxygens_on_Si": 0.4, "share_of_its_oxygens_on_Hf": 0.3}, "Nb": {"effective_coordination_number": 4.29, "oxygen_bond_angstrom": 1.904, "share_of_its_oxygens_on_Si": 0.19, "share_of_its_oxygens_on_Hf": 0.33}}, "Si_O_Si_bridges": 44, "oxygens_on_one_Si": 8, "O_O_bonds": 0}, "structure_from_the_learned_potentials": {"cell_angstrom": [10.5, 10.5, 30.0], "elements": "O O O O O Si O Si O O O O Si O Si O Si O Si O O O O Si O Si Si Si O Si O O O Si O Si Si O Si Si O O Si O O Si O Si O O O O O O O Si Si O O O O Si O O O O O O Si O O Si O Hf O O O O Hf Hf O O Hf O O Hf O O Hf O Hf O O O O O Hf O Hf O O O O O O O Hf O O O Hf Hf Hf O O Hf O Hf Hf O O O Hf Hf Hf O O O O O O Hf Hf Hf O O Hf O O O O O O Hf O Ca O O O O O O Nb O O O O O O O O Nb Nb O O Nb Ca Nb Nb", "tags": "0001011101010110011000000001011011100000001011011100110001011111101111011222212112112211212122221211222212212112211212122211112221121112111112121111111111111111111111111", "positions_angstrom": [[1.98, 3.914, 8.169], [7.871, 2.614, 8.287], [5.545, 5.747, 6.791], [4.178, 7.436, 12.396], [4.013, 0.08, 6.211], [2.809, 3.762, 12.445], [3.296, 3.957, 10.901], [0.794, 6.023, 11.64], [9.98, 6.447, 5.409], [8.628, 7.671, 13.936], [4.756, 4.007, 8.559], [5.645, 2.916, 10.771], [0.583, 4.335, 8.899], [7.262, 9.912, 9.626], [2.949, 8.444, 11.88], [0.914, 9.46, 9.149], [7.845, 2.907, 6.672], [1.524, 4.878, 12.648], [2.172, 10.294, 9.739], [8.814, 4.104, 6.151], [8.344, 1.584, 5.837], [6.611, 7.559, 8.468], [1.002, 4.284, 5.755], [5.262, 9.753, 6.827], [1.362, 9.98, 6.635], [8.335, 0.04, 6.359], [10.143, 5.045, 6.25], [8.524, 7.55, 12.324], [5.351, 8.254, 6.204], [5.521, 6.982, 11.528], [7.057, 6.878, 12.078], [2.798, 0.661, 8.463], [9.753, 6.548, 11.899], [8.073, 10.429, 10.923], [8.42, 6.636, 16.844], [9.176, 7.733, 6.048], [5.084, 4.227, 6.989], [10.095, 8.07, 7.344], [2.203, 3.553, 6.581], [0.196, 9.522, 7.7], [6.27, 3.27, 6.421], [4.989, 9.603, 8.414], [3.74, 7.728, 17.155], [9.394, 0.018, 7.614], [8.597, 9.078, 11.698], [4.752, 4.137, 10.187], [2.123, 1.965, 6.276], [1.819, 0.698, 12.617], [7.17, 0.965, 11.841], [2.732, 9.758, 12.839], [6.756, 10.362, 6.698], [8.835, 9.25, 5.43], [5.559, 8.328, 10.663], [2.508, 2.215, 12.772], [10.26, 2.956, 9.071], [2.582, 0.539, 6.863], [6.294, 7.138, 6.921], [3.097, 9.11, 10.391], [7.734, 7.048, 6.24], [1.689, 7.376, 11.821], [9.162, 0.899, 10.203], [6.937, 2.602, 11.705], [6.678, 1.428, 15.266], [3.962, 9.106, 16.319], [1.65, 0.702, 10.965], [10.331, 5.324, 7.852], [3.876, 4.29, 13.574], [0.788, 5.242, 10.223], [8.857, 2.379, 9.584], [8.211, 3.184, 10.85], [3.7, 4.014, 6.173], [6.113, 8.859, 9.291], [7.383, 4.178, 15.905], [1.826, 7.285, 23.063], [5.323, 0.602, 24.591], [0.075, 0.915, 22.764], [5.322, 3.409, 24.529], [5.859, 5.968, 14.515], [8.826, 2.035, 23.058], [5.369, 1.008, 19.411], [0.035, 2.314, 19.004], [1.823, 0.602, 24.586], [3.544, 3.85, 20.382], [7.149, 7.703, 18.987], [5.327, 8.662, 24.537], [5.327, 7.286, 23.067], [4.82, 3.586, 16.15], [8.609, 0.916, 17.214], [3.576, 9.95, 24.162], [1.903, 7.509, 20.833], [0.077, 9.952, 24.16], [7.061, 10.454, 19.13], [3.575, 0.916, 22.771], [8.826, 5.849, 24.588], [5.321, 5.848, 24.59], [7.08, 8.694, 22.586], [1.744, 1.02, 19.227], [0.075, 6.168, 22.769], [8.903, 0.941, 19.255], [5.376, 4.808, 20.675], [1.824, 5.848, 24.584], [3.575, 6.169, 22.768], [1.822, 3.409, 24.523], [7.075, 6.17, 22.775], [0.093, 10.293, 18.923], [3.569, 3.438, 22.573], [0.073, 4.698, 24.153], [5.264, 7.56, 20.833], [0.075, 8.689, 22.582], [8.917, 4.856, 20.52], [0.024, 3.623, 20.471], [3.572, 4.699, 24.155], [5.324, 2.034, 23.062], [8.723, 2.293, 20.886], [9.398, 2.927, 16.16], [7.077, 9.952, 24.167], [5.325, 2.368, 20.863], [1.824, 2.034, 23.055], [7.099, 8.973, 20.53], [1.829, 8.66, 24.532], [8.824, 3.41, 24.527], [0.07, 3.44, 22.57], [1.851, 6.469, 18.994], [5.492, 6.326, 19.167], [0.086, 8.896, 20.469], [8.89, 10.034, 20.764], [7.074, 3.443, 22.576], [7.076, 0.92, 22.777], [8.827, 8.661, 24.54], [3.51, 2.652, 18.71], [5.339, 10.074, 20.882], [7.074, 4.699, 24.159], [7.107, 3.753, 20.396], [3.554, 9.057, 20.544], [8.836, 7.519, 20.919], [8.83, 0.603, 24.588], [8.762, 6.419, 19.111], [1.885, 2.36, 20.882], [7.107, 2.5, 18.696], [5.28, 1.017, 17.342], [1.587, 4.851, 20.239], [3.584, 8.692, 22.581], [0.058, 7.496, 18.957], [8.827, 7.288, 23.068], [6.7, 3.373, 13.107], [2.19, 5.498, 14.965], [2.407, 6.826, 16.854], [3.598, 0.1, 19.191], [5.099, 6.901, 17.258], [3.345, 8.023, 18.767], [9.472, 9.239, 16.048], [1.98, 1.088, 17.176], [8.162, 8.159, 15.667], [1.768, 10.068, 20.774], [2.062, 3.565, 16.053], [0.624, 0.638, 13.64], [10.122, 5.054, 18.081], [3.864, 1.174, 15.141], [6.585, 9.213, 15.483], [10.435, 5.48, 15.125], [5.267, 5.61, 10.696], [5.17, 0.034, 15.808], [9.344, 4.84, 16.347], [3.63, 5.409, 19.039], [7.098, 5.152, 18.86], [7.505, 2.299, 16.653], [0.098, 0.808, 15.766], [5.709, 4.258, 14.555], [3.283, 2.441, 16.663]]}, "structure_after_r2SCAN": {"cell_angstrom": [10.5, 10.5, 30.0], "elements": "O O O O O Si O Si O O O O Si O Si O Si O Si O O O O Si O Si Si Si O Si O O O Si O Si Si O Si Si O O Si O O Si O Si O O O O O O O Si Si O O O O Si O O O O O O Si O O Si O Hf O O O O Hf Hf O O Hf O O Hf O O Hf O Hf O O O O O Hf O Hf O O O O O O O Hf O O O Hf Hf Hf O O Hf O Hf Hf O O O Hf Hf Hf O O O O O O Hf Hf Hf O O Hf O O O O O O Hf O Ca O O O O O O Nb O O O O O O O O Nb Nb O O Nb Ca Nb Nb", "tags": "0001011101010110011000000001011011100000001011011100110001011111101111011222212112112211212122221211222212212112211212122211112221121112111112121111111111111111111111111", "positions_angstrom": [[1.98, 3.914, 8.169], [7.871, 2.614, 8.287], [5.545, 5.747, 6.791], [4.212, 7.426, 12.384], [4.013, 0.08, 6.211], [2.804, 3.72, 12.41], [3.304, 3.911, 10.878], [0.816, 6.013, 11.609], [9.98, 6.447, 5.409], [8.65, 7.617, 13.881], [4.756, 4.007, 8.559], [5.647, 2.87, 10.718], [0.583, 4.335, 8.899], [7.276, 9.909, 9.601], [2.979, 8.422, 11.858], [0.914, 9.46, 9.149], [7.845, 2.907, 6.672], [1.521, 4.835, 12.59], [2.188, 10.272, 9.728], [8.814, 4.104, 6.151], [8.344, 1.584, 5.837], [6.611, 7.559, 8.468], [1.002, 4.284, 5.755], [5.262, 9.753, 6.827], [1.362, 9.98, 6.635], [8.335, 0.04, 6.359], [10.143, 5.045, 6.25], [8.548, 7.53, 12.272], [5.351, 8.254, 6.204], [5.546, 6.96, 11.504], [7.095, 6.845, 12.002], [2.798, 0.661, 8.463], [9.784, 6.536, 11.854], [8.094, 10.414, 10.896], [8.351, 6.378, 16.702], [9.176, 7.733, 6.048], [5.084, 4.227, 6.989], [10.095, 8.07, 7.344], [2.203, 3.553, 6.581], [0.196, 9.522, 7.7], [6.27, 3.27, 6.421], [4.989, 9.603, 8.414], [3.596, 7.635, 16.966], [9.394, 0.018, 7.614], [8.617, 9.063, 11.666], [4.758, 4.11, 10.174], [2.123, 1.965, 6.276], [1.834, 0.656, 12.608], [7.176, 0.942, 11.809], [2.786, 9.737, 12.819], [6.756, 10.362, 6.698], [8.835, 9.25, 5.43], [5.576, 8.324, 10.661], [2.476, 2.193, 12.764], [10.26, 2.956, 9.071], [2.582, 0.539, 6.863], [6.294, 7.138, 6.921], [3.101, 9.066, 10.361], [7.734, 7.048, 6.24], [1.721, 7.35, 11.839], [9.181, 0.892, 10.188], [6.938, 2.57, 11.648], [6.588, 1.234, 14.994], [3.827, 9.007, 16.131], [1.68, 0.671, 10.961], [10.331, 5.324, 7.852], [3.873, 4.262, 13.533], [0.826, 5.256, 10.192], [8.862, 2.369, 9.57], [8.219, 3.173, 10.835], [3.7, 4.014, 6.173], [6.118, 8.861, 9.284], [7.368, 4.035, 15.713], [1.681, 7.164, 22.831], [5.178, 0.481, 24.359], [-0.07, 0.795, 22.532], [5.177, 3.288, 24.297], [5.926, 5.939, 14.432], [8.681, 1.914, 22.826], [5.204, 0.896, 19.203], [-0.118, 2.182, 18.787], [1.678, 0.482, 24.354], [3.408, 3.735, 20.171], [7.012, 7.586, 18.734], [5.182, 8.542, 24.305], [5.181, 7.166, 22.835], [5.0, 3.296, 16.058], [8.365, 0.769, 17.014], [3.431, 9.83, 23.93], [1.756, 7.398, 20.608], [-0.068, 9.832, 23.928], [6.904, 10.341, 18.952], [3.43, 0.796, 22.539], [8.681, 5.729, 24.356], [5.176, 5.728, 24.358], [6.934, 8.574, 22.354], [1.588, 0.899, 19.009], [-0.07, 6.048, 22.537], [8.739, 0.824, 19.04], [5.22, 4.701, 20.462], [1.679, 5.728, 24.352], [3.43, 6.049, 22.536], [1.677, 3.289, 24.291], [6.93, 6.049, 22.543], [-0.046, 10.177, 18.669], [3.424, 3.318, 22.341], [-0.072, 4.578, 23.921], [5.132, 7.443, 20.601], [-0.07, 8.569, 22.35], [8.757, 4.738, 20.341], [-0.122, 3.533, 20.216], [3.426, 4.578, 23.923], [5.179, 1.914, 22.83], [8.58, 2.18, 20.658], [9.274, 2.735, 16.063], [6.932, 9.832, 23.935], [5.199, 2.245, 20.672], [1.679, 1.913, 22.823], [6.942, 8.849, 20.298], [1.683, 8.54, 24.3], [8.679, 3.29, 24.295], [-0.075, 3.32, 22.338], [1.688, 6.324, 18.794], [5.338, 6.199, 18.946], [-0.058, 8.785, 20.234], [8.753, 9.915, 20.533], [6.928, 3.323, 22.344], [6.93, 0.799, 22.545], [8.682, 8.541, 24.308], [3.545, 2.51, 18.52], [5.174, 9.961, 20.666], [6.928, 4.579, 23.928], [6.95, 3.627, 20.187], [3.404, 8.95, 20.32], [8.675, 7.408, 20.694], [8.685, 0.482, 24.356], [8.623, 6.283, 18.929], [1.756, 2.243, 20.629], [6.927, 2.379, 18.499], [5.259, 0.812, 17.107], [1.475, 4.738, 20.094], [3.439, 8.572, 22.349], [-0.092, 7.378, 18.75], [8.681, 7.168, 22.836], [6.687, 3.364, 13.028], [2.116, 5.518, 14.803], [2.236, 6.779, 16.665], [3.442, -0.034, 18.94], [4.932, 6.762, 17.029], [3.23, 7.881, 18.576], [9.298, 9.021, 16.096], [1.863, 1.089, 16.969], [8.024, 7.952, 15.6], [1.615, 9.96, 20.552], [2.219, 3.646, 15.98], [0.618, 0.539, 13.596], [10.112, 4.883, 18.025], [3.774, 1.076, 14.967], [6.466, 9.011, 15.325], [10.396, 5.242, 15.015], [5.268, 5.583, 10.688], [5.082, -0.121, 15.551], [9.326, 4.614, 16.253], [3.473, 5.268, 18.806], [6.952, 5.028, 18.664], [7.259, 2.152, 16.442], [-0.078, 0.589, 15.697], [5.719, 4.226, 14.459], [3.28, 2.338, 16.492]]}, "run_times": ["melt and quench of 2 cells with the learned potential PET-MAD, 64 runs (169 atoms): 3,051 to 6,367 s each on 4 vCPUs (AMD EPYC).", "r²SCAN relaxation, 128 runs (169 atoms): 98 to 828 s each on 16 vCPUs (AMD EPYC, Intel Xeon).", "HSE06 single point, 3 runs (169 atoms): 492 to 898 s each on 16 vCPUs (AMD EPYC, Intel Xeon)."]}